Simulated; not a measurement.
{"material": "amorphous La₂Si₂O₇", "defect": "interstitial Ag", "method": "These results are calculated by density functional theory, in the hybrid HSE06 unless a key names another functional. The film is modelled by 6 periodic cells, with no surface, which were chosen from 8 for a low energy, a wide gap and few dangling bonds. First the learned potential PET-MAD-S 1.6 quenched them from the melt at about 70 K/ps, with springs to keep hot anions from pairing. r²SCAN then aged each by keeping whichever of over 100 local disturbances lowered it, and r²SCAN+rVV10 relaxed it to zero stress. Plain r²SCAN then relaxed its atoms once more. Each site is a random hollow of a cell. The film only relaxes about the defect, and isn't melted or annealed with it, so an impurity that was there during growth may be bonded otherwise. The search can move the defect by a bond or more, and to another place at each charge. Our plane-wave PAW DFT code relaxed each charge at fixed volume and spin, first in r²SCAN (500 eV) from distorted starts and from the neighbouring charges' structures, and then in HSE06 (450 eV) from the best of those, and at some sites also from the bond that two holes make in the cell with nothing added, at Γ. Spin–orbit coupling and zero-point motion are left out. Charged cells have Kumagai and Oba's correction, and vertical levels that of Gake et al., both in our own code, with the film's dielectric constants from perturbation theory in r²SCAN, at Γ in one to three of its cells. A carrier that is trapped away from the defect gets a point charge of its own, even in a neutral cell. Where such a neutral has one pair and no spin, the defect's point charge is shifted by the dipole of the ions' moves. With a distant carrier the correction is rough, and can be off by more than the error stated below.", "known_error": "In our tests, mostly on vacancies, H and main-group guests in oxides and nitrides, a site's thermodynamic level in HSE06 moved by 0.05 eV in VASP at the same structures (root mean square), by 0.2 in a cell four times as large, and by 0.2 with 60% more starts, which moved a mean of six sites by 0.1. Most hardly moved, and a few by 1 eV or more. Those starts moved HSE06's vertical levels by 0.4 eV, and formation energies in both HSE06 and r²SCAN by 0.2, apart from two sites in Si₃N₄. Where we compared them, HSE06's gaps of such cells lay from about 1.5 eV under measured ones (SiO₂ and AlN) to about 1 over (Nb₂O₅), so whether a level near an edge is in a real film's gap isn't settled.", "check_against_measurements": "In HSE06, eleven vertical levels in amorphous oxides were 0.9 eV from measured absorption, photoemission and detrapping energies (root mean square), which misses our bar of 0.6, though an absorption also has the attraction that these leave out. The error in a change was 1.2 eV, against 2.1 for predicting none. HSE06's thermodynamic levels in two silicate glasses failed against redox potentials in melts: under 80% of pairs were in order, and changes were worse than predicting none. A melt compensates each charge and these cells don't, and the errors follow the defect's charge, by about 1 eV for each unit.", "definitions": "A level is the Fermi level at which two relaxed charges are equal in energy, whatever barrier lies between them. A vertical level keeps the atoms of its first charge, and has no attraction between electron and hole. Each method's edges are its own highest filled and lowest empty levels of the same cell with nothing added. They can be tail states, and they and the film's own traps can lie on the miscoordinated atoms that a fast quench leaves. U is the level at which a charge gains an electron less that at which it loses one. It is given only at sites where every carrier is on or beside the defect, and the spin on the Ag changes in both steps with no bond between anions made or broken, so its mean needn't be the difference of the mean levels. A carrier counts as spread if under about half of it lies in a sphere of 15 atoms' volume. So small a cell can't hold a shallow, hydrogen-like state. A state with no unpaired electron is spin-restricted. Each method has its own state of each charge, which is the lowest that it found before any correction, except that one with a spread carrier has to be 0.7 eV lower to count, and one with a carrier trapped elsewhere 0.5 eV. Charges that weren't tried can be lower, as the film itself can trap further carriers. A bond is any contact within 0.45 Å of the covalent radii's sum that no third atom bridges at over 80°. But two cations, or two anions, that have two N or O neighbours in common count as bonded only if they share a filled orbital near the gap. Formation energies have the Fermi level at the method's own valence edge, and exchange atoms with fcc Ag. They leave out what the glass itself gained, where undoing the defect shows a gain. If the Ag held all the change, its formal valence would be the charge. An atom's spin or share is that in its Voronoi cell. Where a state lists contacts between the film's cations, two that have an N or O neighbour in common appear only if they share a filled orbital near the gap. A real bond can be missing from that list.", "charges_tried": ["+3", "+2", "+1", "0", "−1"], "site": "3 of 6", "place_angstrom": [9.73, 11.76, 4.96], "the_host_cells_atoms_by_number_of_bonds_in_r2scan": {"La": {"6": 5, "7": 5, "8": 8, "9": 2}, "O": {"2": 6, "3": 41, "4": 23}, "Si": {"4": 20}}, "structure_before_relaxing_made_from_the_r2scan_host": {"lattice_angstrom": [[11.81, 0.289, 0.08], [0.31, 12.136, 0.123], [0.08, 0.119, 11.095]], "positions_angstrom": {"La1": [2.9, 0.61, 9.01], "La2": [9.07, 11.28, 7.89], "La3": [2.31, 6.81, 6.13], "La4": [4.66, 9.2, 4.37], "La5": [11.25, 7.56, 8.66], "La6": [0.6, 5.82, 1.47], "La7": [6.81, 10.69, 10.8], "La8": [9.57, 10.45, 2.65], "La9": [7.9, 5.48, 3.85], "La10": [0.97, 10.53, 6.26], "La11": [8.56, 6.99, 11.6], "La12": [9.14, 1.71, 4.58], "La13": [5.06, 5.18, 8.79], "La14": [9.19, 1.2, 11.03], "La15": [0.87, 11.96, 1.95], "La16": [0.75, 3.51, 7.18], "La17": [2.43, 9.13, 9.3], "La18": [5.68, 0.38, 2.59], "La19": [8.43, 3.97, 7.58], "La20": [3.41, 3.12, 1.04], "O21": [3.61, 7.03, 4.22], "O22": [7.1, 0.71, 9.63], "O23": [8.94, 7.86, 9.38], "O24": [3.94, 8.6, 0.26], "O25": [1.64, 11.87, 4.22], "O26": [6.65, 7.6, 4.76], "O27": [5.0, 1.09, 6.69], "O28": [6.82, 0.6, 4.6], "O29": [8.92, 9.14, 4.76], "O30": [3.34, 6.92, 8.65], "O31": [2.51, 10.79, 0.04], "O32": [4.67, 9.29, 6.69], "O33": [6.91, 8.97, 8.21], "O34": [2.03, 9.01, 4.79], "O35": [6.86, 9.89, 3.4], "O36": [3.17, 5.23, 2.19], "O37": [11.98, 10.16, 3.12], "O38": [2.94, 4.69, 10.07], "O39": [4.77, 1.83, 10.42], "O40": [10.56, 5.8, 10.9], "O41": [9.24, 3.58, 9.91], "O42": [4.37, 11.6, 4.32], "O43": [10.91, 11.25, 0.69], "O44": [5.34, 5.19, 3.84], "O45": [10.7, 5.78, 3.21], "O46": [1.29, 7.5, 2.7], "O47": [10.44, 9.49, 6.88], "O48": [10.03, 0.85, 8.82], "O49": [5.5, 2.84, 2.14], "O50": [9.65, 4.89, 5.37], "O51": [5.05, 7.22, 2.17], "O52": [1.03, 3.55, 1.19], "O53": [6.73, 11.1, 6.85], "O54": [10.39, 2.67, 6.82], "O55": [5.1, 10.7, 8.98], "O56": [7.32, 4.92, 1.54], "O57": [7.09, 2.51, 0.25], "O58": [8.72, 7.52, 6.82], "O59": [2.34, 10.97, 8.01], "O60": [1.3, 5.56, 8.09], "O61": [6.45, 3.23, 8.85], "O62": [10.83, 12.27, 6.54], "O63": [1.3, 6.91, 10.31], "O64": [0.58, 4.98, 5.29], "O65": [9.18, 10.7, 10.1], "O66": [11.88, 3.7, 9.9], "O67": [11.14, 1.9, 0.81], "O68": [4.91, 10.83, 1.3], "O69": [2.7, 1.45, 5.34], "O70": [0.65, 1.19, 7.76], "O71": [4.4, 5.44, 6.44], "O72": [7.17, 6.17, 8.38], "O73": [11.66, 9.65, 9.78], "O74": [9.96, 8.83, 0.77], "O75": [7.87, 11.76, 1.43], "O76": [10.86, 7.32, 5.41], "O77": [6.65, 8.42, 11.42], "O78": [1.23, 8.38, 7.42], "O79": [2.95, 1.18, 2.58], "O80": [3.14, 2.72, 7.54], "O81": [4.57, 3.16, 5.2], "O82": [2.78, 9.71, 2.43], "O83": [7.78, 1.22, 6.79], "O84": [5.24, 6.3, 10.8], "O85": [10.06, 0.36, 3.17], "O86": [8.05, 2.83, 2.81], "O87": [6.83, 4.41, 5.77], "O88": [8.32, 7.65, 2.77], "O89": [1.84, 1.67, 10.84], "O90": [10.46, 5.19, 8.32], "Si91": [5.71, 10.0, 7.66], "Si92": [2.77, 0.45, 4.03], "Si93": [7.58, 8.55, 3.9], "Si94": [3.86, 2.16, 6.22], "Si95": [6.98, 3.34, 1.68], "Si96": [10.54, 10.11, 10.84], "Si97": [2.23, 5.96, 9.38], "Si98": [3.55, 10.04, 1.01], "Si99": [6.31, 2.08, 9.98], "Si100": [10.89, 1.29, 7.54], "Si101": [7.85, 7.6, 8.21], "Si102": [5.18, 7.51, 0.56], "Si103": [0.5, 2.51, 0.08], "Si104": [10.47, 4.58, 9.84], "Si105": [1.49, 8.96, 3.25], "Si106": [4.2, 6.11, 3.05], "Si107": [10.94, 5.74, 4.8], "Si108": [9.76, 8.39, 5.94], "Si109": [5.27, 4.61, 5.38], "Si110": [6.45, 0.54, 6.17], "Ag111": [9.73, 11.76, 4.96]}}, "gap_in_hse06_ev": 5.94, "gap_in_r2scan_ev": 4.68, "levels": [{"charges": "+3/+2", "above_valence_edge_in_hse06_ev": 1.09, "below_conduction_edge_in_hse06_ev": 4.85, "above_valence_edge_in_r2scan_ev": 0.82, "notes_on_hse06": ["Here a carrier lies mainly on the film's atoms beyond the defect's first neighbours at charge +3, in a trap that the film has anyway or that the defect made."]}, {"charges": "+2/+1", "above_valence_edge_in_hse06_ev": 1.05, "below_conduction_edge_in_hse06_ev": 4.89, "above_valence_edge_in_r2scan_ev": 0.46}, {"charges": "+1/0", "above_valence_edge_in_hse06_ev": 4.1, "below_conduction_edge_in_hse06_ev": 1.84, "above_valence_edge_in_r2scan_ev": 3.21}, {"charges": "0/−1", "above_valence_edge_in_hse06_ev": 3.86, "below_conduction_edge_in_hse06_ev": 2.08, "above_valence_edge_in_r2scan_ev": 3.0}, {"charges": "+3/+1", "above_valence_edge_in_hse06_ev": 1.07, "below_conduction_edge_in_hse06_ev": 4.87, "above_valence_edge_in_r2scan_ev": 0.64, "notes_on_hse06": ["Here a carrier lies mainly on the film's atoms beyond the defect's first neighbours at charge +3, in a trap that the film has anyway or that the defect made."]}, {"charges": "+1/−1", "above_valence_edge_in_hse06_ev": 3.98, "below_conduction_edge_in_hse06_ev": 1.96, "above_valence_edge_in_r2scan_ev": 3.1}], "vertical_levels": [{"from_charge": "+2", "to_charge": "+3", "above_valence_edge_in_hse06_ev": -0.67, "below_conduction_edge_in_hse06_ev": 6.61, "notes_on_hse06": ["Here it lies within the valence band."]}, {"from_charge": "+2", "to_charge": "+1", "above_valence_edge_in_hse06_ev": 2.61, "below_conduction_edge_in_hse06_ev": 3.33}, {"from_charge": "+1", "to_charge": "+2", "above_valence_edge_in_hse06_ev": -0.28, "below_conduction_edge_in_hse06_ev": 6.21, "notes_on_hse06": ["Here it lies within the valence band."]}, {"from_charge": "+1", "to_charge": "0", "above_valence_edge_in_hse06_ev": 5.64, "below_conduction_edge_in_hse06_ev": 0.29}, {"from_charge": "0", "to_charge": "+1", "above_valence_edge_in_hse06_ev": 2.19, "below_conduction_edge_in_hse06_ev": 3.74}, {"from_charge": "0", "to_charge": "−1", "above_valence_edge_in_hse06_ev": 4.87, "below_conduction_edge_in_hse06_ev": 1.07}, {"from_charge": "−1", "to_charge": "0", "above_valence_edge_in_hse06_ev": 2.79, "below_conduction_edge_in_hse06_ev": 3.15}], "u_by_charge_in_hse06_ev": {"+1": 3.06, "0": -0.24}, "states_in_hse06": [{"charge": "+3", "unpaired_electrons": 0, "carriers": "some trapped elsewhere in the film", "lowest_of_the_charges_tried_at_fermi_levels": "below 1.07 eV", "formation_energy_in_r2scan_ev": -1.19, "correction_included_in_hse06_ev": 1.65, "bonds_of_the_added_Ag": "O at 2.19, O at 2.20, O at 2.51, La at 3.01 Å", "new_bonds_between_anions": ["O59–O78 at 1.46 Å"], "trapped_pairs": [{"what": "two holes, in a new bond", "mainly_on": [{"atom": "O59", "from_the_added_atom_angstrom": 4.0, "bonds": "O at 1.46, La at 2.36, La at 2.41, La at 2.49 Å"}, {"atom": "O78", "from_the_added_atom_angstrom": 3.0, "bonds": "O at 1.46, La at 2.48, La at 2.57, La at 3.00 Å"}]}], "other_minima": [{"uncorrected_energy_over_this_in_hse06_ev": 0.55, "unpaired_electrons": 0, "carriers": "on or beside the defect"}, {"uncorrected_energy_over_this_in_hse06_ev": 0.74, "unpaired_electrons": 2}], "unpaired_electrons_tried_in_either_method": [0, 2], "starts": {"HSE06": 3, "r²SCAN": 20}, "largest_force_ev_per_angstrom": 0.019, "relaxed_positions_of_atoms_that_moved_over_0.15_angstrom": {"La1": [3.22, 0.62, 9.44], "La2": [9.24, 11.18, 7.73], "La3": [2.87, 7.56, 6.61], "La4": [4.86, 9.26, 4.13], "La5": [11.04, 7.31, 8.66], "La6": [0.48, 5.82, 1.74], "La7": [6.91, 10.5, 10.79], "La8": [9.33, 10.68, 2.73], "La9": [7.62, 5.27, 3.85], "La10": [1.77, 11.27, 6.17], "La11": [8.36, 6.9, 11.48], "La12": [9.42, 1.89, 4.43], "La13": [5.07, 5.18, 8.98], "La14": [9.23, 1.12, 10.86], "La15": [0.73, 12.01, 1.85], "La16": [0.98, 3.5, 7.27], "La17": [1.88, 8.92, 9.99], "La18": [5.74, 0.59, 2.39], "La19": [8.43, 3.61, 7.49], "La20": [3.43, 3.44, 1.07], "O21": [3.48, 7.2, 4.43], "O23": [8.91, 8.03, 9.32], "O24": [3.79, 8.61, 0.37], "O25": [1.81, 12.12, 3.94], "O26": [6.56, 7.54, 4.6], "O27": [5.44, 1.38, 6.04], "O28": [7.26, 0.33, 4.29], "O29": [8.92, 8.78, 4.66], "O30": [3.22, 7.11, 8.98], "O32": [4.8, 9.48, 6.48], "O33": [6.86, 9.17, 8.25], "O34": [2.01, 9.26, 4.82], "O35": [7.04, 9.66, 3.11], "O36": [2.91, 5.3, 2.48], "O38": [2.82, 4.53, 9.69], "O39": [4.83, 1.92, 10.57], "O40": [10.35, 5.71, 10.75], "O41": [9.25, 3.36, 9.75], "O42": [4.51, 11.66, 4.06], "O44": [5.09, 5.25, 4.05], "O45": [10.65, 5.57, 3.33], "O46": [1.39, 7.73, 2.49], "O47": [10.2, 9.06, 6.91], "O48": [10.2, 0.67, 8.73], "O50": [9.4, 4.37, 5.25], "O51": [4.82, 7.24, 2.31], "O52": [1.03, 3.69, 1.09], "O53": [6.87, 11.2, 6.72], "O54": [10.74, 2.52, 6.88], "O55": [5.09, 10.98, 8.78], "O58": [8.24, 7.34, 6.86], "O59": [2.47, 9.68, 7.83], "O60": [1.32, 5.83, 7.88], "O62": [11.22, 12.07, 6.49], "O63": [1.1, 6.63, 10.37], "O64": [0.29, 4.41, 5.37], "O65": [9.16, 10.79, 9.95], "O68": [4.93, 10.94, 1.11], "O69": [2.91, 1.25, 5.36], "O70": [0.94, 0.81, 7.77], "O71": [4.49, 5.8, 6.73], "O72": [6.94, 6.45, 8.96], "O73": [11.35, 9.21, 10.15], "O74": [9.24, 9.07, 0.86], "O76": [10.48, 6.78, 5.68], "O77": [6.38, 8.22, 11.36], "O78": [1.13, 9.15, 7.64], "O79": [3.29, 1.52, 2.56], "O80": [3.43, 2.15, 7.72], "O81": [4.02, 3.54, 5.61], "O82": [2.87, 9.89, 2.49], "O83": [8.08, 1.22, 6.51], "O84": [4.73, 6.07, 11.14], "O85": [10.2, 0.48, 3.01], "O87": [6.6, 4.38, 5.95], "O88": [8.28, 7.22, 2.7], "O90": [10.39, 5.06, 8.22], "Si91": [5.76, 10.2, 7.54], "Si92": [2.99, 0.61, 3.82], "Si93": [7.63, 8.28, 3.7], "Si94": [4.01, 2.08, 6.24], "Si96": [10.23, 10.03, 10.93], "Si100": [11.16, 1.1, 7.53], "Si101": [7.67, 7.72, 8.34], "Si102": [4.91, 7.38, 0.68], "Si104": [10.41, 4.45, 9.74], "Si105": [1.57, 9.1, 3.24], "Si106": [3.96, 6.2, 3.28], "Si107": [10.73, 5.3, 4.91], "Si108": [9.43, 7.97, 5.98], "Si109": [5.08, 4.78, 5.63], "Si110": [6.77, 0.52, 5.82], "Ag111": [11.35, 9.83, 5.19]}}, {"charge": "+2", "unpaired_electrons": 1, "carriers": "on or beside the defect", "formation_energy_in_r2scan_ev": -0.37, "correction_included_in_hse06_ev": 0.85, "bonds_of_the_added_Ag": "O at 2.07, O at 2.11, O at 2.16, O at 2.45, O at 2.55 Å", "atoms_with_most_spin": [{"atom": "Ag111", "spin": 0.42}, {"atom": "O37", "spin": 0.21, "from_the_added_atom_angstrom": 2.1, "bonds": "Si at 1.66, Ag at 2.07, La at 2.49, La at 2.74 Å"}, {"atom": "O85", "spin": 0.19, "from_the_added_atom_angstrom": 2.2, "bonds": "Ag at 2.16, La at 2.24, La at 2.37, La at 2.71 Å"}], "other_minima": [{"uncorrected_energy_over_this_in_hse06_ev": 2.88, "unpaired_electrons": 1, "carriers": "some trapped elsewhere in the film"}], "unpaired_electrons_tried_in_either_method": [1], "starts": {"HSE06": 2, "r²SCAN": 13}, "largest_force_ev_per_angstrom": 0.031, "relaxed_positions_of_atoms_that_moved_over_0.15_angstrom": {"La1": [2.83, 0.9, 9.47], "La2": [9.37, 10.84, 7.96], "La3": [2.75, 7.23, 6.47], "La4": [5.06, 9.35, 4.18], "La5": [11.26, 7.5, 8.48], "La6": [-0.12, 6.22, 1.45], "La7": [6.65, 10.99, 10.77], "La8": [9.34, 10.57, 2.5], "La9": [7.86, 5.29, 3.71], "La10": [2.09, 10.85, 6.61], "La11": [8.16, 6.97, 11.17], "La12": [8.99, 1.79, 4.63], "La13": [5.12, 5.3, 8.96], "La14": [9.23, 1.21, 10.85], "La15": [0.8, 12.12, 1.92], "La17": [2.12, 9.16, 9.76], "La18": [5.62, 0.75, 2.48], "La20": [3.15, 3.55, 1.37], "O21": [3.71, 7.36, 4.36], "O22": [7.3, 0.81, 9.47], "O23": [8.83, 8.13, 8.91], "O24": [3.9, 8.74, 0.39], "O25": [1.74, 12.01, 4.09], "O26": [6.77, 7.51, 4.53], "O27": [5.3, 0.98, 6.64], "O28": [6.83, 0.55, 4.44], "O29": [9.27, 8.59, 4.36], "O30": [3.36, 7.05, 8.92], "O31": [2.41, 10.91, 0.46], "O32": [4.32, 9.38, 6.57], "O33": [6.51, 8.31, 7.56], "O34": [1.58, 9.1, 4.93], "O35": [7.24, 9.7, 3.2], "O36": [3.17, 5.51, 2.39], "O37": [12.01, 10.2, 2.98], "O39": [4.96, 1.37, 10.5], "O40": [10.3, 5.89, 10.63], "O41": [9.24, 3.51, 9.74], "O44": [5.24, 5.27, 3.99], "O45": [10.44, 5.56, 3.28], "O47": [10.39, 9.05, 6.69], "O48": [10.2, 0.55, 8.82], "O49": [5.39, 3.11, 1.86], "O50": [9.5, 4.36, 5.27], "O51": [5.09, 7.37, 2.26], "O52": [0.74, 4.02, 1.24], "O53": [6.61, 10.67, 6.35], "O54": [10.44, 2.28, 6.76], "O55": [5.6, 10.45, 8.8], "O56": [7.41, 4.91, 1.33], "O58": [8.63, 7.1, 6.49], "O59": [2.76, 11.04, 8.68], "O60": [1.46, 5.61, 8.01], "O61": [6.27, 3.24, 8.89], "O62": [11.41, 11.77, 6.78], "O63": [1.13, 6.84, 10.29], "O64": [0.39, 4.21, 5.13], "O65": [9.04, 10.64, 10.27], "O67": [10.97, 2.1, 1.01], "O68": [4.9, 10.88, 1.55], "O69": [2.85, 1.2, 5.58], "O70": [0.81, 1.11, 7.85], "O71": [4.54, 5.5, 6.62], "O72": [7.42, 5.98, 8.52], "O73": [11.42, 9.65, 9.65], "O74": [10.08, 8.71, 0.8], "O75": [7.88, 11.99, 1.45], "O76": [10.94, 6.74, 5.56], "O77": [6.62, 8.76, 11.52], "O78": [1.44, 8.69, 7.65], "O79": [3.16, 1.54, 2.8], "O80": [3.32, 2.5, 7.74], "O81": [4.46, 3.18, 5.38], "O82": [2.89, 9.6, 2.7], "O83": [8.01, 0.53, 6.6], "O84": [5.53, 6.57, 10.87], "O85": [10.12, 0.23, 3.49], "O86": [7.81, 2.83, 2.8], "O88": [8.26, 7.28, 2.39], "O89": [1.69, 1.9, 11.3], "O90": [10.56, 5.06, 8.15], "Si91": [5.68, 9.72, 7.41], "Si92": [2.88, 0.56, 4.05], "Si93": [7.8, 8.25, 3.59], "Si94": [4.04, 2.0, 6.39], "Si95": [6.95, 3.39, 1.51], "Si98": [3.54, 10.11, 1.28], "Si100": [11.09, 1.02, 7.56], "Si101": [7.82, 7.41, 7.88], "Si102": [5.22, 7.75, 0.67], "Si103": [0.31, 2.77, 0.32], "Si106": [4.22, 6.33, 3.23], "Si107": [10.84, 5.22, 4.81], "Si108": [9.82, 7.91, 5.73], "Si110": [6.55, 0.16, 5.99], "Ag111": [11.5, 10.94, 4.85]}}, {"charge": "+1", "unpaired_electrons": 0, "carriers": "on or beside the defect", "lowest_of_the_charges_tried_at_fermi_levels": "above 1.07 eV and below 3.98 eV", "formation_energy_in_r2scan_ev": 0.09, "correction_included_in_hse06_ev": 0.31, "bonds_of_the_added_Ag": "O at 2.23, O at 2.27, O at 2.32, O at 2.47 Å", "unpaired_electrons_tried_in_either_method": [0, 2], "starts": {"HSE06": 2, "r²SCAN": 13}, "largest_force_ev_per_angstrom": 0.011, "relaxed_positions_of_atoms_that_moved_over_0.15_angstrom": {"La1": [2.84, 0.8, 9.35], "La2": [9.3, 11.01, 7.93], "La3": [2.68, 7.13, 6.38], "La4": [4.85, 9.25, 4.18], "La5": [11.25, 7.53, 8.49], "La6": [0.17, 6.01, 1.47], "La7": [6.65, 10.92, 10.76], "La8": [9.31, 10.51, 2.5], "La9": [7.88, 5.33, 3.75], "La10": [1.87, 10.78, 6.43], "La11": [8.25, 6.97, 11.27], "La13": [5.13, 5.3, 8.89], "La17": [2.16, 9.16, 9.63], "La18": [5.62, 0.62, 2.55], "La20": [3.29, 3.34, 1.19], "O21": [3.67, 7.15, 4.28], "O23": [8.9, 8.03, 9.01], "O25": [1.7, 11.99, 4.1], "O26": [6.66, 7.54, 4.6], "O27": [5.24, 1.01, 6.66], "O29": [9.13, 8.68, 4.41], "O30": [3.36, 7.04, 8.83], "O31": [2.38, 10.85, 0.32], "O32": [4.43, 9.38, 6.54], "O33": [6.58, 8.45, 7.77], "O34": [1.91, 9.02, 4.87], "O35": [7.08, 9.75, 3.25], "O39": [4.82, 1.69, 10.52], "O40": [10.36, 5.85, 10.76], "O45": [10.51, 5.63, 3.27], "O47": [10.3, 9.18, 6.69], "O48": [10.1, 0.69, 8.87], "O49": [5.46, 2.98, 2.02], "O50": [9.55, 4.46, 5.3], "O52": [0.87, 3.81, 1.28], "O53": [6.76, 10.81, 6.64], "O54": [10.49, 2.37, 6.8], "O55": [5.37, 10.51, 8.87], "O58": [8.58, 7.18, 6.54], "O59": [2.62, 11.02, 8.48], "O60": [1.44, 5.61, 7.99], "O62": [11.39, 11.87, 6.89], "O63": [1.17, 6.84, 10.27], "O64": [0.45, 4.41, 5.18], "O65": [9.01, 10.66, 10.17], "O67": [11.01, 2.02, 0.97], "O68": [4.85, 10.91, 1.42], "O69": [2.81, 1.21, 5.54], "O70": [0.77, 1.22, 8.01], "O71": [4.54, 5.48, 6.55], "O72": [7.39, 5.97, 8.49], "O73": [11.43, 9.63, 9.7], "O75": [7.81, 11.94, 1.42], "O76": [10.89, 6.88, 5.56], "O77": [6.62, 8.71, 11.51], "O78": [1.33, 8.59, 7.56], "O79": [3.16, 1.46, 2.75], "O80": [3.27, 2.55, 7.68], "O81": [4.47, 3.16, 5.32], "O82": [2.86, 9.6, 2.58], "O83": [7.99, 0.8, 6.67], "O84": [5.52, 6.53, 10.82], "O85": [10.01, 0.26, 3.32], "O88": [8.17, 7.35, 2.48], "O89": [1.73, 1.78, 11.18], "O90": [10.55, 5.1, 8.22], "Si91": [5.68, 9.8, 7.49], "Si93": [7.66, 8.31, 3.66], "Si94": [3.99, 2.02, 6.35], "Si96": [10.39, 10.05, 10.84], "Si98": [3.51, 10.09, 1.17], "Si100": [11.08, 1.11, 7.66], "Si101": [7.83, 7.43, 7.96], "Si102": [5.21, 7.7, 0.62], "Si103": [0.37, 2.65, 0.28], "Si107": [10.86, 5.34, 4.82], "Si108": [9.74, 8.01, 5.76], "Si110": [6.57, 0.28, 6.08], "Ag111": [11.03, 10.79, 4.97]}}, {"charge": "0", "unpaired_electrons": 1, "carriers": "on or beside the defect", "formation_energy_in_r2scan_ev": 3.3, "bonds_of_the_added_Ag": "O at 2.28, O at 2.41, O at 2.41, La at 3.01, La at 3.14, La at 3.22 Å", "atoms_with_most_spin": [{"atom": "Ag111", "spin": 0.42}, {"atom": "La12", "spin": 0.12, "from_the_added_atom_angstrom": 3.2, "bonds": "O at 2.15, O at 2.42, O at 2.67, O at 2.75, O at 2.79, O at 2.79, Ag at 3.22 Å"}], "other_minima": [{"uncorrected_energy_over_this_in_hse06_ev": 0.14, "unpaired_electrons": 1}], "unpaired_electrons_tried_in_either_method": [1], "starts": {"HSE06": 2, "r²SCAN": 13}, "largest_force_ev_per_angstrom": 0.028, "relaxed_positions_of_atoms_that_moved_over_0.15_angstrom": {"La9": [7.97, 5.27, 3.79], "La11": [8.32, 6.88, 11.38], "La12": [9.2, 1.57, 4.58], "O26": [6.69, 7.47, 4.67], "O27": [5.0, 1.33, 6.95], "O28": [6.49, 0.9, 4.72], "O29": [9.14, 8.67, 4.41], "O32": [4.76, 9.38, 6.6], "O35": [7.0, 9.69, 3.3], "O47": [10.4, 9.51, 6.69], "O53": [6.66, 11.3, 6.99], "O69": [2.83, 1.32, 5.39], "O76": [10.97, 7.18, 5.64], "O77": [6.62, 8.57, 11.48], "O80": [2.99, 2.79, 7.53], "O81": [4.45, 3.29, 5.25], "O83": [7.8, 1.37, 6.84], "O84": [5.43, 6.41, 10.8], "O85": [10.18, 0.39, 3.07], "O88": [8.18, 7.31, 2.53], "Si93": [7.64, 8.27, 3.7], "Si110": [6.39, 0.78, 6.33], "Ag111": [7.93, 10.91, 4.98]}}, {"charge": "−1", "unpaired_electrons": 0, "carriers": "on or beside the defect", "lowest_of_the_charges_tried_at_fermi_levels": "above 3.98 eV", "formation_energy_in_r2scan_ev": 6.3, "correction_included_in_hse06_ev": -0.09, "bonds_of_the_added_Ag": "O at 2.41, O at 2.56, La at 2.93, La at 3.06, La at 3.06 Å", "unpaired_electrons_tried_in_either_method": [0], "starts": {"HSE06": 1, "r²SCAN": 22}, "largest_force_ev_per_angstrom": 0.023, "relaxed_positions_of_atoms_that_moved_over_0.15_angstrom": {"La4": [4.75, 9.07, 4.33], "La9": [7.96, 5.24, 3.8], "La11": [8.31, 6.87, 11.37], "La12": [9.23, 1.52, 4.57], "O26": [6.72, 7.43, 4.67], "O27": [4.97, 1.4, 7.08], "O28": [6.2, 1.11, 4.79], "O29": [9.17, 8.6, 4.37], "O33": [6.95, 9.11, 8.16], "O35": [6.97, 9.62, 3.26], "O42": [4.38, 11.43, 4.24], "O47": [10.42, 9.51, 6.69], "O53": [6.57, 11.36, 7.02], "O58": [8.64, 7.61, 6.72], "O69": [2.88, 1.28, 5.42], "O71": [4.49, 5.62, 6.48], "O76": [10.97, 7.18, 5.66], "O80": [2.93, 2.8, 7.54], "O81": [4.37, 3.35, 5.31], "O83": [7.76, 1.4, 6.83], "O84": [5.41, 6.39, 10.82], "O85": [10.25, 0.4, 3.02], "O88": [8.17, 7.25, 2.52], "Si93": [7.66, 8.23, 3.69], "Si110": [6.32, 0.82, 6.35], "Ag111": [8.01, 11.02, 4.93]}}]}